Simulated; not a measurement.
{"formula": "Sb2Te2Se", "space_group": "R-3m", "property": "point defect", "of": {"defect": "Te on Se's site"}, "method": {"name": "r²SCAN+rVV10 supercell at one k-point, searched from several starting structures in PBEsol, corrected for its size, and set against HSE06's band edges", "program": "VASP 6.6.1, with our DFT code for the band edges and the permittivity, and pydefect 0.10.1 for the correction", "known_error": "This sort of defect wasn't checked systematically, but donors' levels deeper than 0.1 eV were 0.4 eV from measured ones on average, and anion vacancies' 0.6 eV; formation energies were 0.5 eV off for Schottky and Frenkel pairs, nearly all in halides, and a like calculation of neutral oxygen vacancies was 0.8 eV off."}, "notes": ["An electron that might trap itself beside it wasn't sought. Only the nearest neighbours are listed, so longer bonds may be left out.", "The remaining notes are on the crystal's structure and ground state.", "The ground state's two gaps alone don't show whether spin–orbit coupling has inverted the bands.", "Without spin–orbit coupling, a narrow gap in r²SCAN+rVV10 of a compound of Sb, Te, Hg or Tl can be too wide as well as too narrow.", "With spin–orbit coupling a gap in r²SCAN+rVV10 is usually too narrow, unless the bands are inverted, so it needn't be nearer the real one than the gap without."], "caution": "Some of these results are doubtful; see the notes after them.", "structure": {"cell": {"a": 4.199, "c": 30.499}, "sites": [["Sb", "6c", 0, 0, 0.3919], ["Te", "6c", 0, 0, 0.218], ["Se", "3a", 0, 0, 0]], "relaxed_in": "r²SCAN+rVV10", "starting_structure": "a measured one from the Crystallography Open Database"}, "values": {"host_band_gap_eV": 0.35, "stable_charges": [0], "transition_levels": [], "formation_energy_with_fermi_level_at_valence_band_top_eV": {"0": 0.14}, "formation_energy_with_fermi_level_in_mid_gap_eV": 0.14, "growth_for_these_energies": {"favours_the_defect": "most", "chemical_potentials_from_elements_at_0_K_eV": {"Te": 0.0, "Se": -0.34}, "in_equilibrium_with": ["solid Sb₂Te₃ from the Materials Project"]}, "opposite_growth": {"chemical_potentials_from_elements_at_0_K_eV": {"Te": 0.0, "Se": -0.23}, "in_equilibrium_with": ["solid Sb₂Se₃ from the Materials Project"], "adds_to_formation_energy_eV": 0.11}}, "ground_state": {"method": "r²SCAN+rVV10", "program": "our DFT code", "energy_above_hull_meV_per_atom": 0, "magnetic_order": "none"}, "notes_on_the_results": {"notes": ["Charges from +2 to −2 were calculated, in a supercell of 50 atoms whose images lie 11.1 Å apart. There, at one mean-value k-point, away from Γ, VASP relaxed 13 defect structures with PBEsol, and then, with r²SCAN+rVV10, the best at each charge that the defect held. A relaxation stops, often at its first step in the second functional, once it is predicted to gain under 4 meV more in the first or 8 meV in the second, and that gain is counted. One that runs out of steps may have up to 50 meV left. The size correction (after Kumagai and Oba) uses a static permittivity of 20 to 151 by axis, from our DFT code's perturbation theory with r²SCAN. That functional gives this crystal a direct gap of only 0.21 eV, so the permittivity is a rough one, from a coarse k-mesh that avoids the points of high symmetry.", "Aligned by the mean electrostatic potential, HSE06's valence-band top lies 0.12 eV below r²SCAN+rVV10's, and its conduction-band bottom 0.06 eV above r²SCAN+rVV10's, whose gap is 0.16 eV with the supercell's settings. These values leave out spin–orbit coupling, which narrows the ground state's gap by 0.11 eV. Unless it is said below, a deep level stays put while those edges move, so its depth changes by that edge's shift.", "The defect is neutral at every Fermi level, with no level in the gap.", "At a charge of 0, it has 6 Sb at 3.10 Å, where Se had 6 Sb at 3.01 Å.", "The remaining notes are on the crystal's structure and ground state.", "Learned potentials relaxed some other structures of this formula and put them higher, and DFT didn't calculate them, so one may still be lower."]}, "run_times": {"this_property": ["Our DFT code, r²SCAN single point, 2 runs (5 atoms): 6 s (100 k-points) and 8 s (338 k-points) on 4 vCPUs (AMD EPYC).", "Our DFT code, r²SCAN single point with band energies, 4 runs (5 atoms): from 3 s (121 k-points, bands at 4 k-points) to 10 s (169 k-points, bands at 88 k-points) on 4 vCPUs (AMD EPYC), summing to 22 s.", "Our DFT code, HSE06 single point with band energies, 4 runs (5 atoms, 100 k-points): from 37 s (bands at 3 k-points) to 56 s (bands at 4 k-points) on 16 vCPUs (AMD EPYC), summing to 3.1 min.", "Our DFT code, r²SCAN DFPT permittivity and Born charges with their ground state (5 atoms, 64 k-points): 3.5 min on 4 vCPUs (AMD EPYC).", "Our DFT code, r²SCAN DFPT Γ-point phonons with their ground state (5 atoms, 64 k-points): 4.2 min on 4 vCPUs (AMD EPYC).", "pydefect, finite-size charge corrections, 12 runs: 2 to 3 s each on 4 vCPUs (AMD EPYC), summing to 27 s.", "Its runs, timed or not, include those on the perfect crystal, and any on an element, but not those behind its hull of competing phases."]}}